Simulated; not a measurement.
{"formula": "La2Co3Ga", "space_group": "Fmmm", "property": "orbital make-up of the electronic states", "method": {"name": "r²SCAN, with Löwdin's projections of the states", "program": "our DFT code", "known_error": "In our tests on 61 crystals, our DFT code and VASP agreed within 0.05 eV on a centre and 1 point on a share nine times in ten, but another choice of orbitals often changes a share by 10 to 60% of itself, and typically moves a centre by 0.1 eV, or by 0.3 for an early metal's d and 0.7 for a metal's p."}, "notes": ["Our DFT code projects the states on free atoms' orbitals, made orthogonal by Löwdin's method, and our own script averages over energy, so counts and shares are approximate.", "A shell's centre is the mean energy of the middle 80% of its filled states, over all its element's atoms, and its marks are the means around their 10% and 90% points. Its count includes its share of the bonds, so a formally empty shell has one too.", "Energies are from the Fermi level, and states are counted down to −12 eV, or −17 for La 5d, Ga 4s and Ga 4p. A shell may have gaps between its marks, so its centre is a mean and needn't be a level. Weight in a distant band can pull a mark far out, and the centre too.", "Densities of states are of both spins, and are converged to about 5%, except beside narrow peaks and in dips. Those at the Fermi level are averaged over about 0.1 eV, so beside a steep edge they take in its tail.", "The rest of the states lies in shells that aren't named, such as most elements' outer s, or in no orbital, as between the atoms. Most metals' empty p shells aren't projected on, so their neighbours' counts and shares take in part of that weight.", "The d shell of La is wide enough to take in part of the neighbours' states, so its weight in the filled states and at the Fermi level can be too high.", "The f shell of La is empty in the free atom, so its count is mixed in from other states, and its weight in the filled states and at the Fermi level depends much on the projection.", "The remaining notes are on the crystal's structure and ground state.", "r²SCAN puts the magnetic metals Cr, Fe and Co too low in energy beside many of their compounds, so one that has been made can seem unstable, most of all where that element is among its competing phases.", "r²SCAN can give a metal moments that are too large, or that the real one lacks, and can choose the wrong order."], "structure": {"cell": {"a": 8.126, "b": 8.626, "c": 14.167}, "sites": [["La", "8f", 0.25, 0.25, 0.25], ["La", "8h", 0, 0.2465, 0], ["Co", "8i", 0, 0, 0.1596], ["Co", "16n", 0.2375, 0, 0.0794], ["Ga", "8i", 0, 0, 0.3345]], "relaxed_in": "r²SCAN", "starting_structure": "a calculated one from the Alexandria database"}, "values": {"filled_shells": {"La 5d": {"electrons_per_atom": 2.3, "centre_eV": -2.02, "lower_mark_eV": -5.0, "upper_mark_eV": -0.4}, "La 4f": {"electrons_per_atom": 0.2, "centre_eV": -1.39, "lower_mark_eV": -3.3, "upper_mark_eV": -0.2}, "Co 3d": {"electrons_per_atom": 7.8, "centre_eV": -2.07, "lower_mark_eV": -3.5, "upper_mark_eV": -0.7}, "Ga 4s": {"electrons_per_atom": 1.3, "centre_eV": -6.47, "lower_mark_eV": -7.3, "upper_mark_eV": -2.7}, "Ga 4p": {"electrons_per_atom": 2.3, "centre_eV": -2.2, "lower_mark_eV": -5.9, "upper_mark_eV": -0.5}}, "states_at_the_fermi_level_per_eV_per_atom": 0.66, "mean_states_per_eV_per_atom_in_ranges_from_the_fermi_level": {"−1.5 to 0 eV": 1.22, "−0.3 to 0 eV": 0.83, "0 to 0.3 eV": 0.73, "0 to 1.5 eV": 1.01}, "shares_at_the_fermi_level_percent": {"Co 3d": 41, "La 5d": 25, "Ga 4p": 14, "La 4f": 4, "Ga 4s": 1, "the rest": 15}, "states_at_the_fermi_level_per_eV_per_atom_of_its_element": {"La 5d": 0.49, "La 4f": 0.07, "Co 3d": 0.54, "Ga 4s": 0.047, "Ga 4p": 0.57}}, "ground_state": {"method": "r²SCAN", "program": "our DFT code", "energy_above_hull_meV_per_atom": 144, "magnetic_order": "antiferromagnetic"}, "notes_on_the_results": {"notes": ["Within 1.5 eV of the Fermi level the density of states, per eV and atom and averaged over about 0.1 eV, is highest (1.96) at −1.45 eV. It stays above half of that from −2.63 to −0.88 eV, which reaches beyond those 1.5 eV. Within 1.5 eV of the Fermi level it is lowest (0.66) at the Fermi level."]}, "run_times": {"this_property": ["Our DFT code, r²SCAN single point with density of states (24 atoms, 100 k-points, 800-point k-mesh for the density of states, spin-polarised): 13 min on 16 vCPUs (AMD EPYC)."]}}